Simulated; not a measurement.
{"formula": "In2BP3O12", "space_group": "P6_3/m", "property": "an insulator's quasiparticle gap, as photoemission measures it", "method": {"name": "G₀W₀, starting from the crystal as relaxed in r²SCAN", "program": "dft", "settings": {"start": "PBE"}, "as_run": ["G₀W₀ from PBE, by the DFT code, on the structure that r²SCAN relaxed in the DFT code, with the screening's full dependence on frequency and without spin–orbit coupling or phonons."], "by_quantity": ["band gap, least direct gap: G₀W₀ from PBE"], "in_general": "One step of many-body perturbation theory corrects a starting functional's band edges for screened exchange and correlation. Excitons, phonons and spin–orbit coupling, which usually lower absorption edges, are left out. Started from r²SCAN it averaged 0.1 eV above 24 simple solids' measured gaps, and started from HSE06 0.3, scattering by 0.2. From r²SCAN, shallow filled d levels left gaps too narrow, by 1.4 eV in CuCl and 0.5 in ZnO, probably partly because our basis is incomplete. The DFT code calculates the quasiparticle levels. Our own scripts extrapolate them in plane waves and k-points, interpolate the corrections onto the crystal's denser bands, and for heavy atoms may estimate spin–orbit coupling from its effect in r²SCAN.", "caveats": ["One step of GW depends on its start. From PBE it usually leaves gaps too narrow, most with shallow filled d levels, or where it more than doubles PBE's gap."]}, "notes": ["G₀W₀ from PBE, by the DFT code, on the structure that r²SCAN relaxed in the DFT code, with the screening's full dependence on frequency and without spin–orbit coupling or phonons."], "structure": {"cell": {"a": 8.205, "c": 7.8}, "sites": [["In", "4f", "1/3", "2/3", 0.0447], ["B", "2a", 0, 0, 0.25], ["P", "6h", 0.3501, 0.0417, 0.25], ["O", "6h", 0.0612, 0.1878, 0.25], ["O", "6h", 0.1244, 0.5131, 0.25], ["O", "12i", 0.1542, 0.735, 0.5866]], "relaxed_in": "r²SCAN", "starting_structure": "a measured one from the Crystallography Open Database"}, "values": {"band_gap_by_G₀W₀_from_PBE_in_eV": 7.11, "least_direct_gap_by_G₀W₀_from_PBE_in_eV": 7.11, "excess_of_the_least_direct_gap_over_the_band_gap_by_G₀W₀_from_PBE_in_eV": 0}, "notes_on_the_results": {"notes": ["Band gap by G₀W₀: 7.11 eV, direct, at Γ. Other k-points, in another valley or along a flat band, lie so near an edge in energy that whether the gap is direct is too close to tell. Taken at face value, the valence band is 0.03 eV lower at K than at Γ.", "In PBE, G₀W₀'s two edge states lie 4.20 eV apart. With bare exact exchange in place of PBE's exchange and correlation they would lie 14.8 eV apart, so screening takes back 7.7 eV. The quasiparticles' weights Z are 0.79 at the top and 0.84 at the bottom.", "Convergence: 27 k-points, with the screening and the empty bands cut off at 100 eV, give an unconverged 6.71 eV. Extrapolating the mesh, from 8 and 27 points, changes that by −0.01 eV. Extrapolating the basis, by runs with harder PAW files and cutoffs of up to 260 eV on a coarser mesh, and by a remainder that is fitted to higher cutoffs in small cells, changes it by +0.41 eV. The numerical error is about ±0.07 eV, mostly from the basis.", "Spin–orbit coupling changes r²SCAN's gap by under 0.02 eV."], "on_the_method": {"caveats": ["The numerical error is about ±0.07 eV, mostly from the basis."], "uncertainty_of_the_calculation": {"band gap": "0.07 eV"}}}, "run_times": {"this_calculation": ["G₀W₀@PBE quasiparticle energies with their ground state, 2 runs (36 atoms): 2.1 min (1 k-point, 2,321 bands, 165 eV screening cutoff) and 4.3 min (2×2×2 k-mesh, 1,149 bands, 100 eV screening cutoff) on 16 vCPUs (AMD EPYC).", "G₀W₀@PBE quasiparticle energies with their ground state, 2 runs (36 atoms): 4.6 min (1 k-point, 4,462 bands, 260 eV screening cutoff) and 16 min (3×3×3 k-mesh, 1,149 bands, 100 eV screening cutoff) on 60 vCPUs (AMD EPYC).", "G₀W₀@PBE quasiparticle energies with their ground state, 2 runs (36 atoms, 1 k-point): 45 s (1,149 bands, 100 eV screening cutoff) and 3.4 min (1,243 bands, 105 eV screening cutoff) on 4 vCPUs (AMD EPYC).", "r²SCAN single point with band energies (36 atoms, 3×3×3 k-mesh, bands at 5 k-points): 8 s on 4 vCPUs (AMD EPYC).", "r²SCAN+SOC single point with band energies (36 atoms, 3×3×3 k-mesh, with a search for the band edges over many further k-points): 37 s on 16 vCPUs (AMD EPYC).", "Together these used 23 vCPU-hours."]}}